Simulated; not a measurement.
{"material": "amorphous Zn₄₀Al₃₁Ga₂₉ oxide", "nominal_atomic_percent": {"Al": 13.48, "Ga": 12.61, "O": 56.52, "Zn": 17.39}, "how_its_cells_were_made": "The learned potential PET-MAD-S 1.6 cooled 6 melts of about 100 atoms (starting temperature 3200 to 3500 K) at 69 to 76 K/ps, with its pressure corrected to DFT's, to 45% of their starting temperature, and then to 300 K in a few ps. VASP, in r²SCAN+rVV10 without spin, then relaxed each glass's atoms and volume at 0 K. Springs kept the hot anions from pairing. So fast a quench leaves more disorder than a real glass has, and the composition may really crystallise or unmix.", "cell": "Number 2 of 6. One cell's values scatter about the glass's.", "atoms_in_the_cell": {"Al": 14, "Ga": 12, "O": 57, "Zn": 18}, "structure": {"method": "A learned potential's quench, last relaxed in r²SCAN+rVV10 by our DFT code.", "cubic_cell_side_angstrom": 10.576, "positions_angstrom": {"Al": [[5.09, 1.16, 4.38], [0.76, 9.77, 2.67], [8.91, 5.24, 7.3], [7.23, 6.14, 3.78], [2.12, 4.51, 4.58], [0.07, 9.52, 5.54], [4.85, 5.16, 2.96], [6.64, 4.59, 0.94], [2.93, 7.54, 1.72], [4.31, 2.49, 1.34], [8.15, 8.12, 0.43], [1.95, 1.45, 4.88], [3.47, 2.86, 6.82], [0.38, 7.54, 0.38]], "Ga": [[1.74, 4.89, 8.08], [6.37, 3.91, 5.86], [9.11, 0.66, 7.5], [4.87, 3.55, 9.04], [6.47, 10.5, 2.09], [2.55, 8.0, 8.91], [5.2, 8.55, 0.2], [0.13, 3.01, 6.22], [4.03, 0.59, 9.25], [7.24, 0.15, 9.76], [8.58, 2.19, 1.44], [6.71, 6.15, 8.96]], "O": [[2.22, 8.68, 2.93], [6.28, 2.09, 5.39], [9.29, 9.6, 6.67], [3.24, 4.46, 3.27], [4.78, 1.3, 2.57], [0.71, 7.93, 9.24], [8.41, 5.44, 8.95], [2.61, 2.92, 1.13], [7.55, 1.2, 8.3], [5.79, 4.87, 9.94], [7.69, 9.02, 1.83], [1.02, 3.05, 4.51], [0.74, 4.3, 9.54], [5.11, 3.87, 7.19], [6.7, 5.85, 2.15], [8.49, 2.8, 3.16], [1.2, 5.93, 4.23], [10.1, 1.2, 1.21], [0.15, 4.02, 1.7], [3.07, 3.58, 8.6], [8.07, 4.14, 6.31], [7.22, 1.05, 0.82], [3.12, 9.5, 8.03], [3.96, 7.52, 5.48], [9.37, 6.87, 0.53], [4.84, 2.13, 10.24], [4.24, 6.82, 2.6], [6.15, 9.54, 6.82], [2.82, 6.39, 8.15], [4.35, 1.41, 7.62], [7.0, 0.22, 3.82], [1.63, 6.56, 1.13], [3.44, 8.07, 0.04], [10.51, 0.73, 8.63], [10.07, 9.49, 3.87], [6.93, 7.76, 4.42], [0.72, 7.96, 6.01], [2.29, 0.79, 9.76], [4.42, 10.08, 4.57], [0.05, 4.72, 6.94], [8.91, 5.85, 4.0], [3.63, 2.05, 5.08], [8.86, 6.92, 6.76], [1.72, 2.2, 6.82], [6.62, 7.49, 10.29], [8.56, 9.42, 9.83], [9.46, 1.71, 6.0], [5.9, 5.08, 4.47], [1.69, 0.71, 3.13], [6.0, 6.58, 7.38], [8.13, 3.76, 0.58], [1.42, 10.57, 5.71], [5.01, 9.32, 1.89], [5.48, 10.07, 9.75], [2.8, 4.54, 6.2], [0.41, 9.17, 1.06], [5.28, 3.86, 1.79]], "Zn": [[10.04, 8.09, 7.79], [5.06, 8.21, 3.93], [2.21, 7.5, 4.77], [9.6, 4.39, 3.12], [0.96, 2.22, 2.0], [10.2, 6.54, 5.2], [10.35, 10.5, 10.34], [3.47, 10.29, 2.84], [9.68, 4.81, 10.49], [1.67, 0.4, 7.79], [7.13, 7.97, 6.48], [4.22, 6.03, 6.74], [4.27, 9.24, 6.45], [6.12, 0.84, 7.0], [8.17, 9.11, 3.72], [8.1, 1.68, 4.6], [1.94, 4.75, 1.73], [1.78, 2.66, 9.88]]}}, "density": {"method": "The volume that VASP's r²SCAN+rVV10 gave after the learned potential's quench.", "known_error": "It was 4% from the measured density (root mean square) in 45 oxide glasses and dense films.", "g_per_cm3": 4.64}, "thermal_conductivity": {"method": "Calculated by the harmonic theory of Allen and Feldman, in r²SCAN+rVV10 without spin, by our plane-wave PAW DFT code. That relaxed the cell's atoms again at its volume, to 0.003 eV/Å, and found its force constants by perturbation theory, at 500 eV and Γ. They were interpolated to 4×4×4 wavevectors, with the long-ranged forces of the Born charges. A mode's diffusivity sums its couplings to the others by the heat flux, and we gave that sum's delta function a Gaussian's standard deviation of 1.2 meV, which is four spacings of the lower half of the modes. The modes have Bose–Einstein statistics, and the structure is frozen at every temperature. Anharmonicity, the long free paths of sound waves, any electrons' heat and a film's interfaces are left out.", "known_error": "It usually reads low, and it failed its check on films. For about 55 bulk oxide glasses at room temperature, it gave a median 0.8 of the measured value, and 0.65 to 1.1 for eight in ten. About a quarter of those were measured as diffusivities, which we multiplied by our own heat capacities. For 19 oxide and nitride films the median was 0.8 too, but that range was 0.5 to 1.6, and it predicted the changes between one laboratory's films no better than assuming none. In–Zn and In–Ga–Zn oxides read 0.45 to 0.75, and no oxide of Hf or Zr could be checked. Other temperatures are nearly unchecked, and the cold values can be much lower still, as Si₃N₄'s was at 100 K.", "at_300_k_w_per_m_k": 0.871, "along_x_y_and_z_at_300_k_w_per_m_k": [0.913, 0.852, 0.849], "by_temperature_w_per_m_k": {"100 K": 0.469, "150 K": 0.63, "200 K": 0.739, "250 K": 0.816, "300 K": 0.871, "400 K": 0.941, "500 K": 0.98, "600 K": 1.0}}, "dielectric_response": {"method": "Perturbation theory in r²SCAN+rVV10 by our DFT code, on a shifted 2×2×2 mesh, with the ions' part from the harmonic modes at Γ. One soft mode can dominate that part in a cell.", "known_error": "These weren't themselves checked against measurements. In 356 oxide cells both constants were a median 2% above those of a method in VASP, whose static constant erred by about 25% against measured oxides. That one was 1.6 to 1.8 times too high for five of nine films with much La or Zr, and only 0.4 to 0.6 of the four highest measured constants, those of Nb₂O₅, SrTa₂O₆, LaLuO₃ and a bismuth borate.", "electronic_dielectric_constant": 3.42, "static_dielectric_constant": 10.9, "mean_born_charges_e": {"Al": 2.74, "Ga": 2.83, "O": -1.93, "Zn": 2.1}}, "run_times": ["r²SCAN+rVV10 relaxation, perturbation theory with a field and Allen–Feldman sums in our DFT code (101 atoms): 541 s on 16 vCPUs (AMD EPYC)."]}